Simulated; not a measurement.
{"formula": "SmNiZn", "space_group": "P-62m", "property": "orbital make-up of the electronic states", "method": {"name": "r²SCAN, with Löwdin's projections of the states", "program": "our DFT code", "known_error": "In our tests on 61 crystals, our DFT code and VASP agreed within 0.05 eV on a centre and 1 point on a share nine times in ten, but another choice of orbitals often changes a share by 10 to 60% of itself, and typically moves a centre by 0.1 eV, or by 0.3 for an early metal's d and 0.7 for a metal's p."}, "notes": ["Our DFT code projects the states on free atoms' orbitals, made orthogonal by Löwdin's method, and our own script averages over energy, so counts and shares are approximate.", "A shell's centre is the mean energy of the middle 80% of its filled states, over all its element's atoms, and its marks are the means around their 10% and 90% points. Its count includes its share of the bonds, so a formally empty shell has one too.", "In our tests against measurement (in arXiv:1505.05245 and arXiv:2007.11150), r²SCAN put the d states of Zn and Cd 1.6 to 3.2 eV too high.", "Energies are from the Fermi level, and states are counted down to −12 eV, or −17 for Sm 5d and Zn 3d. A shell may have gaps between its marks, so its centre is a mean and needn't be a level. Weight in a distant band can pull a mark far out, and the centre too.", "Densities of states are of both spins, and are converged to about 5%, except beside narrow peaks and in dips. Those at the Fermi level are averaged over about 0.1 eV, so beside a steep edge they take in its tail.", "The rest of the states lies in shells that aren't named, such as most elements' outer s, or in no orbital, as between the atoms. Most metals' empty p shells aren't projected on, so their neighbours' counts and shares take in part of that weight.", "The d shell of Sm is wide enough to take in part of the neighbours' states, so its weight in the filled states and at the Fermi level can be too high.", "The remaining notes are on the crystal's structure and ground state.", "Sm is calculated as trivalent, with its 4f electrons held in the core, so their moment and levels are left out. Its PAW file is pslibrary's, regenerated with an added f projector that was set by agreement with VASP."], "values": {"filled_shells": {"Sm 5d": {"electrons_per_atom": 2.6, "centre_eV": -2.19, "lower_mark_eV": -4.8, "upper_mark_eV": -0.3}, "Ni 3d": {"electrons_per_atom": 9.0, "centre_eV": -1.79, "lower_mark_eV": -2.5, "upper_mark_eV": -1.1}, "Zn 3d": {"electrons_per_atom": 9.9, "centre_eV": -7.22, "lower_mark_eV": -7.4, "upper_mark_eV": -7.0}}, "states_at_the_fermi_level_per_eV_per_atom": 0.67, "mean_states_per_eV_per_atom_in_ranges_from_the_fermi_level": {"−1.5 to 0 eV": 0.72, "−0.3 to 0 eV": 0.67, "0 to 0.3 eV": 0.6, "0 to 1.5 eV": 0.65}, "shares_at_the_fermi_level_percent": {"Sm 5d": 45, "Ni 3d": 22, "the rest": 33}, "states_at_the_fermi_level_per_eV_per_atom_of_its_element": {"Sm 5d": 0.89, "Ni 3d": 0.44, "Zn 3d": 0.009}}, "structure": {"cell": {"a": 7.077, "c": 3.785}, "sites": [["Sm", "3f", 0.4134, 0, 0], ["Ni", "1a", 0, 0, 0], ["Ni", "2d", "1/3", "2/3", 0.5], ["Zn", "3g", 0.7655, 0, 0.5]], "relaxed_in": "r²SCAN", "starting_structure": "a calculated one from the Materials Project"}, "ground_state": {"method": "r²SCAN", "program": "our DFT code", "energy_above_hull_meV_per_atom": 1, "magnetic_order_without_4f_moments": "none"}, "notes_on_the_results": {"notes": ["Within 1.5 eV of the Fermi level the density of states, per eV and atom and averaged over about 0.1 eV, is highest (2.93) at the lower end of that range. Within 1.5 eV of the Fermi level it is lowest (0.35) at −0.80 eV."]}, "run_times": {"this_property": ["Our DFT code, r²SCAN single point with density of states (9 atoms, 324 k-points, 2,057-point k-mesh for the density of states): 36 s on 16 vCPUs (Intel Xeon)."]}}